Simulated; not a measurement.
{"material": "amorphous B₃₇Si₃₇Al₂₆ oxide", "nominal_atomic_percent": {"Al": 9.68, "B": 13.78, "O": 62.76, "Si": 13.78}, "how_its_cells_were_made": "The learned potential PET-MAD-S 1.6 cooled 6 melts of about 102 atoms (starting temperature 4100 to 4400 K) at 110 to 120 K/ps, with its pressure corrected to DFT's, to 45% of their starting temperature, and then to 300 K in a few ps. VASP, in r²SCAN+rVV10 without spin, then relaxed each glass's atoms and volume at 0 K. Springs kept the hot anions from pairing. So fast a quench leaves more disorder than a real glass has, and the composition may really crystallise or unmix.", "cell": "Number 1 of 6. One cell's values scatter about the glass's.", "atoms_in_the_cell": {"Al": 10, "B": 14, "O": 64, "Si": 14}, "structure": {"method": "A learned potential's quench, last relaxed in r²SCAN+rVV10 by our DFT code.", "cubic_cell_side_angstrom": 11.15, "positions_angstrom": {"Al": [[2.24, 1.09, 5.3], [10.07, 11.07, 7.92], [2.87, 6.98, 7.03], [3.45, 9.61, 6.78], [4.46, 7.83, 0.37], [9.2, 2.93, 8.55], [9.06, 5.37, 6.39], [10.7, 1.11, 4.46], [7.43, 5.51, 4.23], [9.33, 5.05, 10.89]], "B": [[3.79, 8.57, 4.41], [2.95, 8.97, 2.16], [0.19, 2.1, 6.97], [4.8, 9.68, 9.3], [0.92, 8.91, 8.01], [9.83, 9.55, 3.59], [1.52, 10.49, 0.85], [1.85, 0.78, 10.13], [9.97, 3.78, 4.14], [9.49, 9.8, 10.08], [2.85, 5.85, 1.93], [1.81, 0.79, 2.68], [3.92, 2.75, 6.84], [9.57, 8.81, 1.17]], "O": [[3.03, 1.18, 9.59], [0.27, 7.81, 8.47], [3.63, 5.18, 2.87], [0.79, 3.55, 0.81], [5.62, 4.44, 1.34], [7.62, 2.3, 8.43], [1.31, 4.15, 9.38], [3.37, 6.6, 0.94], [4.14, 9.09, 1.54], [0.83, 3.27, 6.98], [1.21, 1.35, 3.78], [9.09, 10.84, 6.51], [6.12, 7.05, 0.93], [1.77, 9.35, 1.55], [1.73, 5.69, 7.14], [6.03, 4.58, 3.96], [7.36, 8.82, 6.51], [9.42, 11.01, 9.52], [10.05, 9.63, 0.19], [0.5, 1.15, 6.03], [5.2, 2.31, 7.1], [11.01, 4.1, 3.33], [4.29, 6.36, 7.74], [7.64, 6.67, 3.03], [5.37, 2.36, 9.73], [4.64, 9.83, 7.96], [7.18, 10.59, 4.64], [5.19, 10.81, 10.03], [2.85, 8.45, 3.45], [9.43, 4.25, 7.51], [6.16, 4.45, 8.2], [7.62, 5.04, 10.95], [9.18, 7.0, 7.34], [5.17, 5.77, 10.19], [1.13, 0.47, 1.57], [1.48, 5.74, 2.07], [4.97, 9.25, 4.28], [4.55, 2.69, 2.93], [9.1, 8.7, 9.31], [3.13, 0.52, 2.88], [10.36, 1.72, 7.87], [0.78, 1.63, 10.16], [8.54, 7.96, 0.85], [9.11, 4.82, 4.66], [10.16, 10.85, 3.7], [1.75, 10.65, 10.67], [3.25, 2.37, 5.74], [9.72, 2.53, 4.54], [6.88, 9.15, 2.45], [6.72, 6.97, 8.36], [2.22, 8.58, 7.63], [7.46, 6.15, 5.92], [3.32, 3.61, 7.76], [2.81, 10.71, 5.69], [5.68, 0.29, 2.75], [9.21, 8.92, 4.66], [9.91, 6.16, 9.75], [10.07, 5.3, 1.26], [4.63, 8.5, 9.95], [3.57, 8.05, 5.69], [0.41, 10.14, 7.9], [10.04, 8.84, 2.45], [4.31, 1.34, 0.7], [9.99, 3.45, 10.14]], "Si": [[1.82, 4.24, 7.83], [8.24, 9.85, 5.6], [7.53, 7.35, 7.06], [4.96, 4.25, 2.81], [6.12, 10.1, 3.51], [5.51, 5.87, 8.6], [7.33, 7.71, 1.9], [4.53, 1.1, 10.27], [9.92, 7.4, 8.83], [6.18, 5.47, 0.27], [0.27, 4.71, 1.87], [6.11, 2.83, 8.36], [4.47, 1.23, 2.28], [0.49, 3.2, 10.41]]}}, "density": {"method": "The volume that VASP's r²SCAN+rVV10 gave after the learned potential's quench.", "known_error": "It was 4% from the measured density (root mean square) in 45 oxide glasses and dense films.", "g_per_cm3": 2.2}, "thermal_conductivity": {"method": "Calculated by the harmonic theory of Allen and Feldman, in r²SCAN+rVV10 without spin, by our plane-wave PAW DFT code. That relaxed the cell's atoms again at its volume, to 0.003 eV/Å, and found its force constants by perturbation theory, at 500 eV and Γ. They were interpolated to 4×4×4 wavevectors, with the long-ranged forces of the Born charges. A mode's diffusivity sums its couplings to the others by the heat flux, and we gave that sum's delta function a Gaussian's standard deviation of 1.6 meV, which is four spacings of the lower half of the modes. The modes have Bose–Einstein statistics, and the structure is frozen at every temperature. Anharmonicity, the long free paths of sound waves, any electrons' heat and a film's interfaces are left out.", "known_error": "It usually reads low, and it failed its check on films. For about 55 bulk oxide glasses at room temperature, it gave a median 0.8 of the measured value, and 0.65 to 1.1 for eight in ten. About a quarter of those were measured as diffusivities, which we multiplied by our own heat capacities. For 19 oxide and nitride films the median was 0.8 too, but that range was 0.5 to 1.6, and it predicted the changes between one laboratory's films no better than assuming none. In–Zn and In–Ga–Zn oxides read 0.45 to 0.75, and no oxide of Hf or Zr could be checked. Other temperatures are nearly unchecked, and the cold values can be much lower still, as Si₃N₄'s was at 100 K.", "at_300_k_w_per_m_k": 0.785, "along_x_y_and_z_at_300_k_w_per_m_k": [0.722, 0.803, 0.83], "by_temperature_w_per_m_k": {"100 K": 0.389, "150 K": 0.537, "200 K": 0.644, "250 K": 0.724, "300 K": 0.785, "400 K": 0.871, "500 K": 0.927, "600 K": 0.965}}, "dielectric_response": {"method": "Perturbation theory in r²SCAN+rVV10 by our DFT code, on a shifted 2×2×2 mesh, with the ions' part from the harmonic modes at Γ. One soft mode can dominate that part in a cell.", "known_error": "These weren't themselves checked against measurements. In 356 oxide cells both constants were a median 2% above those of a method in VASP, whose static constant erred by about 25% against measured oxides. That one was 1.6 to 1.8 times too high for five of nine films with much La or Zr, and only 0.4 to 0.6 of the four highest measured constants, those of Nb₂O₅, SrTa₂O₆, LaLuO₃ and a bismuth borate.", "electronic_dielectric_constant": 2.23, "static_dielectric_constant": 4.33, "mean_born_charges_e": {"Al": 2.7, "B": 2.18, "O": -1.61, "Si": 3.24}}, "run_times": ["r²SCAN+rVV10 relaxation, perturbation theory with a field and Allen–Feldman sums in our DFT code (102 atoms): 414 s on 16 vCPUs (AMD EPYC)."]}